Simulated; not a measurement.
{"formula": "Ca3Rh4In4", "space_group": "I-43m", "property": "optical response and colour of a metal", "method": {"name": "r²SCAN", "program": "dft", "known_error": "In our tests on 21 metals, its reflectance near 633 nm missed the measured one by 4 percentage points in the median, but by 19 to 28 in copper, TiN and AuAl₂, and in an earlier test by 38 in VN."}, "notes": ["The spectrum is that of independent particles, without local fields or spin–orbit coupling. The free electrons' damping isn't calculated, but taken as 0.1 eV. The transitions between bands are smeared by 0.1 eV, and their lifetimes, which would smooth peaks and dips, are left out.", "A reflectance is a flat surface's at normal incidence, and the colour is that of its mirror reflection in daylight. They and ε are means over polarisations. The film is free-standing and has that mean ε, and the sunlight is AM1.5G. The sphere is far smaller than the wavelength, and a value for a range is a mean over photon energy. The dip is the lowest clear local minimum from 390 to 750 nm, and its place is only rough.", "The lowest plasmon is taken as the first energy at which ε₁ rises through zero with an ε₂ under 2, or under 5 if that zero is sharp. The strongest peak of energy loss can lie far higher. Over 8 eV ε₁ often grazes zero, so the plasmon can be many eV wide, and another zero could have counted. Its energy hasn't been tested against measurement."], "structure": {"cell": {"a": 8.008}, "sites": [["Ca", "6b", 0, 0.5, 0.5], ["Rh", "8c", 0.1203, 0.1203, 0.1203], ["In", "8c", 0.3032, 0.3032, 0.3032]], "relaxed_in": "r²SCAN", "starting_structure": "a calculated one from the Alexandria database"}, "values": {"unscreened_plasma_energy_of_free_electrons_eV": 2.14, "lowest_plasmon_eV": 10.59, "interband_onset_eV": null, "reflectance_percent": {"450 nm": 46, "550 nm": 45, "633 nm": 57, "650 nm": 59}, "permittivity_at_633_nm": {"ε1": -5.8, "ε2": 11}, "dip_in_reflectance": {"wavelength_nm": 550, "reflectance_percent": 44}, "interband_ε2": {"0.5 eV": 79, "0.75 eV": 48, "1 eV": 32, "1.25 eV": 26, "1.5 eV": 26, "2 eV": 11, "3 eV": 8.2, "5 eV": 4.6}, "plasmonic_quality_−ε1/ε2_at_633_nm": 0.51, "colour_CIELAB": {"L*": 75, "a*": 5, "b*": 1, "C*": 5}, "sunlight_absorbed_by_an_opaque_piece_percent": 42, "daylight_through_a_10_nm_film_percent": 38, "absorption_of_a_small_sphere_in_water_um2_per_um3": {"400 to 700 nm": 25, "700 to 1350 nm": 5.6}, "mean_interband_ε2_from_800_to_2500_nm": 38}, "ground_state": {"method": "r²SCAN", "program": "dft", "energy_above_hull_meV_per_atom": 67, "magnetic_order": "none"}, "notes_on_the_results": {"notes": ["The mean ε₁ first rises through zero at 0.11 eV, but with an ε₂ of 321 that is too damped to count as a plasmon. The lowest zero that is sharp, or has little loss, is the plasmon at 10.59 eV.", "The mean ε₂ of the transitions between bands is already over 1 at 0.3 eV, the lowest energy that is looked at, so no onset is given. A clear window, in which it stays under 1 just above the plasmon, is looked for only where the plasmon lies under 5 eV.", "Between 0.5 and 5 eV, a small sphere of it in water absorbs with its most prominent peak at 4.83 eV, where its cross-section for each volume is 92 μm² per μm³ and ε is −1.3 + 4.6i. The sphere's plasmon needs ε₁ near −3.5 and a small ε₂."]}, "run_times": {"this_property": ["r²SCAN single point with independent-particle optics (11 atoms, 7×7×7 k-mesh, 184 bands, k·p interpolation between the k-points): 2.5 min on 4 vCPUs (Intel Xeon)."]}}